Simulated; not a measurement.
{"formula": "CrO(SeO4)", "space_group": "P-1", "property": "relaxed structure and formation energy", "method": {"name": "r²SCAN", "program": "dft", "known_error": "On oxides and halides in our tests, it missed measured formation enthalpies by 0.07 eV per atom and volumes by 1% on average. Its competing phases and elements may have used any of our builds. Put on one zero, their energies agreed within 0.13 meV per atom in nine of ten, but about one magnetic run in fifty ended in another state."}, "notes": ["A learned potential took the relaxation's first steps, and DFT finished it. No distortion of lower symmetry was looked for, except any that an order of spins or orbitals brings, so the crystal may be unstable against one.", "The hull is built from a list of measured and predicted phases of these elements, in the same method. Most of those were relaxed by a learned potential and then loosely by DFT, which in a few left the potential's cell as it was.", "In our tests the cohesive energies of 22 transition metals missed by 0.4 eV per atom on average, and a compound carries its elements' errors in proportion.", "A label such as Cr1 counts that element's sites, in the structure's order.", "Our list of phases has no other structure of this formula, so none was compared.", "Its gap is called direct or indirect in the zone of the magnetic cell, which is twice as large as the crystal's primitive cell and folds its bands.", "r²SCAN can choose the wrong magnetic order, or give one to a crystal that really has none."], "caution": "Some of these results are doubtful; see the notes after them.", "structure": {"cell": {"a": 5.242, "b": 5.265, "c": 7.008, "alpha": 109.67, "beta": 109.46, "gamma": 91.14}, "sites": [["Cr", "1a", 0, 0, 0], ["Cr", "1b", 0, 0, 0.5], ["Se", "2i", 0.3788, 0.6244, 0.2512], ["O", "2i", 0.0442, 0.9585, 0.7419], ["O", "2i", 0.2507, 0.7336, 0.0482], ["O", "2i", 0.2748, 0.7575, 0.4583], ["O", "2i", 0.2855, 0.3237, 0.6558], ["O", "2i", 0.3174, 0.2908, 0.1579]], "relaxed_in": "r²SCAN", "before_relaxation": {"source": "a calculated one from the Alexandria database", "space_group": "P-1", "cell": {"a": 5.355, "b": 5.393, "c": 7.205, "alpha": 109.68, "beta": 109.3, "gamma": 91.69}, "sites": [["Cr", "1a", 0, 0, 0], ["Cr", "1b", 0, 0, 0.5], ["Se", "2i", 0.3757, 0.6291, 0.2518], ["O", "2i", 0.0452, 0.9582, 0.7374], ["O", "2i", 0.2551, 0.7412, 0.053], ["O", "2i", 0.27, 0.7564, 0.4566], ["O", "2i", 0.2894, 0.3226, 0.6541], ["O", "2i", 0.3147, 0.2971, 0.1572]]}}, "values": {"formation_energy_eV_per_atom": -1.21, "energy_above_hull_meV_per_atom": 55, "cohesive_energy_eV_per_atom": 4.1, "band_gap_eV": 0.39, "gap_is_direct": true, "least_direct_gap_eV": 0.39, "density_g_per_cm3": 4.13, "volume_Å3_per_atom": 12.13, "magnetic_order": "antiferromagnetic", "kind_of_order_is_decided_in_this_method": false, "net_moment_μB_per_formula_unit": 0.0, "dimensions_of_bonding": 3, "is_polar": false, "nearest_neighbours_Å": {"Se–O": 1.64, "Cr–O": 1.72}, "neighbours": {"Cr1": "6 O (2 at 1.84, 2 at 1.97 and 2 at 1.98 Å) [CrO₆ octahedron]", "Cr2": "6 O (2 at 1.72 and 4 at 1.97 Å, the nearest two 180° apart) [CrO₆ octahedron, uneven bonds]", "Se": "4 O (2 at 1.64, 1 at 1.65 and 1 at 1.66 Å) [SeO₄ tetrahedron, angles 101 to 115°]", "O1": "2 Cr at 1.72 and 1.84 Å (159° apart)", "O2, O3, O4 and O5": "1 Se at 1.64 to 1.66 Å and 1 Cr at 1.97 to 1.98 Å (Se–O–Cr 132 to 138°)"}, "shortest_distances_of_other_pairs_Å": {"Cr–Cr": 3.5}, "lowest_mixture_of_other_formulas": [{"formula": "Cr(SeO3)2", "space_group": "P2_1/c", "share_of_atoms": 0.643, "formation_energy_eV_per_atom": -1.22, "structure_is_by_analogy": true}, {"formula": "Cr5O12", "space_group": "Pbcn", "share_of_atoms": 0.243, "formation_energy_eV_per_atom": -1.969, "structure_is_from": "the Materials Project"}, {"formula": "O2", "space_group": "C2/m", "share_of_atoms": 0.114, "formation_energy_eV_per_atom": -0.028, "structure_is_from": "the Materials Project"}], "energy_above_that_mixture_meV_per_atom": 55}, "notes_on_the_results": {"notes": ["Through its 6 O, each Cr shares corners with 2 Cr (Cr–O–Cr 159°) and 4 Se. Through its 4 O, Se shares corners with 4 Cr.", "The formation energy is relative to antiferromagnetic bcc Cr, trigonal Se and O₂ molecules.", "The magnetic order is undecided, since the lowest states are too close to rank with confidence.", "Without a U, the gap in r²SCAN of a compound with moments on an open d shell can be several times too narrow."]}, "run_times": {"relaxation_and_ground_state": ["The learned potential PET-OMat, first guess at the structure, which DFT may not use (14 atoms): 12 s on 4 vCPUs (AMD EPYC).", "r²SCAN single point, 32 runs (spin-polarised): from 6 s (14 atoms, 120 k-points, light settings) to 69 s (56 atoms, 60 k-points) on 16 vCPUs (AMD EPYC), summing to 9.7 min.", "r²SCAN single point (14 atoms, 120 k-points, light settings): 11 s on 4 vCPUs (AMD EPYC).", "r²SCAN relaxation, 8 runs (spin-polarised): from 22 s (14 atoms, 245 k-points, 2 steps) to 2.7 min (56 atoms, 32 k-points, 8 steps) on 16 vCPUs, summing to 7.3 min.", "r²SCAN single point with band energies, 2 runs (28 atoms, 120 k-points, spin-polarised): 39 s (bands at 31 k-points) and 60 s (bands at 198 k-points) on 16 vCPUs (AMD EPYC).", "Together these used 5.0 vCPU-hours."]}}